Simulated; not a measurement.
{"formula": "Sr2Au3Zn4Al", "space_group": "P-4m2", "property": "optical response and colour of a metal", "method": {"name": "r²SCAN", "program": "dft", "known_error": "In our tests on 21 metals, its reflectance near 633 nm missed the measured one by 4 percentage points in the median, but by 19 to 28 in copper, TiN and AuAl₂, and in an earlier test by 38 in VN."}, "notes": ["The spectrum is that of independent particles, without local fields or spin–orbit coupling. The free electrons' damping isn't calculated, but taken as 0.1 eV. The transitions between bands are smeared by 0.1 eV, and their lifetimes, which would smooth peaks and dips, are left out.", "A reflectance is a flat surface's at normal incidence, and the colour is that of its mirror reflection in daylight. They and ε are means over polarisations. The film is free-standing and has that mean ε, and the sunlight is AM1.5G. The sphere is far smaller than the wavelength, and a value for a range is a mean over photon energy.", "r²SCAN puts the filled d bands of Au too high, so any transitions from them begin too low, in a true metal by some tenths of an eV.", "The lowest plasmon is taken as the first energy at which ε₁ rises through zero with an ε₂ under 2, or under 5 if that zero is sharp. The strongest peak of energy loss can lie far higher. Over 8 eV ε₁ often grazes zero, so the plasmon can be many eV wide, and another zero could have counted. Its energy hasn't been tested against measurement."], "values": {"unscreened_plasma_energy_of_free_electrons_eV": 5.08, "least_unscreened_plasma_energy_over_polarisations_eV": 3.11, "polarisation_of_plasmon_and_onset": "across c", "lowest_plasmon_eV": 10.07, "interband_onset_eV": null, "reflectance_percent": {"450 nm": 66, "550 nm": 71, "633 nm": 70, "650 nm": 70}, "permittivity_at_633_nm": {"ε1": -14, "ε2": 17}, "interband_ε2": {"0.5 eV": 66, "0.75 eV": 45, "1 eV": 34, "1.25 eV": 28, "1.5 eV": 23, "2 eV": 16, "3 eV": 5.9, "5 eV": 5.6}, "plasmonic_quality_−ε1/ε2_at_633_nm": 0.83, "colour_CIELAB": {"L*": 87, "a*": -1, "b*": 4, "C*": 4}, "sunlight_absorbed_by_an_opaque_piece_percent": 28, "daylight_through_a_10_nm_film_percent": 29, "width_of_hyperbolic_range_eV": 0.0, "absorption_of_a_small_sphere_in_water_um2_per_um3": {"400 to 700 nm": 23, "700 to 1350 nm": 4.4}, "mean_interband_ε2_from_800_to_2500_nm": 37}, "structure": {"cell": {"a": 4.311, "c": 11.244}, "sites": [["Sr", "2g", 0, 0.5, 0.2503], ["Au", "1a", 0, 0, 0], ["Au", "2g", 0, 0.5, 0.6343], ["Zn", "1c", 0.5, 0.5, 0.5], ["Zn", "1d", 0, 0, 0.5], ["Zn", "2g", 0, 0.5, 0.8668], ["Al", "1b", 0.5, 0.5, 0]], "relaxed_in": "r²SCAN", "starting_structure": "a calculated one from the Alexandria database"}, "ground_state": {"method": "r²SCAN", "program": "dft", "energy_above_hull_meV_per_atom": 39, "magnetic_order": "none"}, "notes_on_the_results": {"notes": ["The free electrons' plasma energy is 5.08 eV (5.8 across c and 3.1 along c). The plasmon is given for light polarised across c, where the crystal conducts best. With the transitions between bands, the lowest plasmon lies at 10.07 eV, where that polarisation's ε₁ rises through zero and ε₂, with the free electrons' part, is 1.4. By axis, the lowest plasmons are: none under 8 eV across c and 3.75 eV (a zero at 0.53 eV is too damped) along c.", "Up to 8 eV, the mean ε₂ of the transitions between bands has a local peak of 5.6 at 4.9 eV. For light polarised across c, the ε₂ of the transitions between bands is already over 1 at 0.3 eV, the lowest energy that is looked at, so no onset is given. A clear window, in which it stays under 1 just above the plasmon, is looked for only where the plasmon lies under 5 eV.", "At 633 nm, depending on the polarisation, it reflects 68% across c and 75% along c, a contrast of 7 points.", "Between 0.5 and 5 eV, a small sphere of it in water absorbs with its most prominent peak at 3.72 eV, where its cross-section for each volume is 89 μm² per μm³ and ε is −3.1 + 3.9i for the polarisation that absorbs most. The sphere's plasmon needs ε₁ near −3.5 and a small ε₂.", "From 0.53 eV to 0.85 eV, ε₁ is negative for one polarisation and positive for another, and that is the widest of several such stretches. But to count as hyperbolic it has to be larger in size than ε₂ in both, and no such range is 0.05 eV wide. Within that stretch it comes nearest at 0.72 eV, where ε is −74 + 42i across c and 4.9 + 74i along c."]}, "run_times": {"this_property": ["r²SCAN single point with independent-particle optics (10 atoms, 294 k-points, 147-point k-mesh for the optics, 139 bands, k·p interpolation between the k-points): 91 s on 4 vCPUs (AMD EPYC)."]}}